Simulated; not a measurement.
{"formula": "Ba5Rh2Zn5", "space_group": "C2/m", "property": "electric field gradients and quadrupole couplings", "method": {"name": "r²SCAN", "program": "dft", "known_error": "In our tests on 74 crystals, 83 quadrupole couplings of various elements lay typically 10% from the measured ones, and within 25% four times in five, though small ones can be far off."}, "notes": ["The gradients are for atoms at rest. Vzz is the tensor's principal value of largest size. A coupling is the size of eQVzz/h, for the isotope's tabulated quadrupole moment Q (Stone, IAEA, INDC(NDS)-0833, 2021). A site's number counts its element's sites in the structure's order."], "caution": "Some of these results are doubtful; see the notes after them.", "values": {"sites": {"Ba1": {"Vzz_1e21_V_per_m2": -9.7, "asymmetry": 0.97, "isotope": "137Ba", "quadrupole_coupling_size_MHz": 55.4, "highest_NQR_line_MHz": 31.7}, "Ba2": {"Vzz_1e21_V_per_m2": -8.13, "asymmetry": 0.98, "isotope": "137Ba", "quadrupole_coupling_size_MHz": 46.4, "highest_NQR_line_MHz": 26.6}, "Ba3": {"Vzz_1e21_V_per_m2": -7.2, "asymmetry": 0.02, "isotope": "137Ba", "quadrupole_coupling_size_MHz": 41.1, "highest_NQR_line_MHz": 20.5}, "Rh": {"Vzz_1e21_V_per_m2": 4.28, "asymmetry": 0.0}, "Zn1": {"Vzz_1e21_V_per_m2": -1.71, "asymmetry": 0.88, "Vzz_axis": "at 42° to its shortest bond (to Zn)", "isotope": "67Zn", "quadrupole_coupling_size_MHz": 5.06, "highest_NQR_line_MHz": 1.36}, "Zn2": {"Vzz_1e21_V_per_m2": 7.19, "asymmetry": 0.93, "Vzz_axis": "at 89° to its shortest bond (to Rh)", "isotope": "67Zn", "quadrupole_coupling_size_MHz": 21.2, "highest_NQR_line_MHz": 5.68}, "Zn3": {"Vzz_1e21_V_per_m2": -7.81, "asymmetry": 0.17, "Vzz_axis": "towards a neighbouring Rh", "isotope": "67Zn", "quadrupole_coupling_size_MHz": 23.0, "highest_NQR_line_MHz": 6.87}}}, "structure": {"cell": {"a": 17.237, "b": 4.388, "c": 12.61, "beta": 128.92}, "sites": [["Ba", "2a", 0, 0, 0], ["Ba", "4i", 0.308, 0, 0.4235], ["Ba", "4i", 0.3886, 0, 0.1924], ["Rh", "4i", 0.3873, 0, 0.7412], ["Zn", "2c", 0, 0, 0.5], ["Zn", "4i", 0.0751, 0, 0.3134], ["Zn", "4i", 0.2983, 0, 0.8386]], "relaxed_in": "r²SCAN", "starting_structure": "a calculated one from the Alexandria database"}, "ground_state": {"method": "r²SCAN", "program": "dft", "energy_above_hull_meV_per_atom": 60, "magnetic_order": "none"}, "notes_on_the_results": {"notes": ["At Ba1, Ba2, Ba3 and Rh, a coarser mesh of k-points may change the gradient by up to a quarter, or by 0.04 × 10²¹ V/m² where it is small.", "Where the asymmetry is near 1, Vzz's sign and axis say little."]}, "run_times": {"this_property": ["r²SCAN single point with electric field gradients, 2 runs (12 atoms): 25 s (288 k-points) and 48 s (540 k-points) on 16 vCPUs (Intel Xeon)."]}}